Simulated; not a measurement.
{"formula": "Cs2KSnF8", "space_group": "P2/m", "property": "Mössbauer parameters", "of": {"nucleus": "119Sn"}, "method": {"name": "r²SCAN", "program": "dft", "known_error": "In our tests its isomer shifts missed 27 measured ones by 0.12 mm/s on average, and its splittings were typically a quarter off, and too large for tin(II)."}, "notes": ["The parameters are for atoms at rest. Velocities are for the γ ray of 23.87 keV. The splitting has the sign of eQVzz, for the excited level's tabulated quadrupole moment Q of −132 mb (Stone, IAEA, INDC(NDS)-0833, 2021).", "The hyperfine field rests on the calculated magnetic order, leaves out its orbital and dipolar parts, and isn't given as a value. At Sb in Pd₂MnSb it was 15% too large (Phys. Rev. C 13, OSTI 7362589).", "The isomer shift is against CaSnO₃ or SnO₂, from the density at the nucleus by a straight line that is fitted to the measured shifts of 27 sites. How well it ranks similar crystals hasn't been tested.", "Spin–orbit coupling is left out, which can move the gradients at and beside Sn. In our tests it moved some heavy elements' by next to nothing, and Bi's in Bi₂Se₃ by over half.", "The gradients are those of the magnetic state, whose order, uneven filling of the orbitals or slight distortion can give a site a gradient or an asymmetry that the structure's symmetry forbids.", "The remaining notes are on the crystal's structure and ground state.", "Where the moments lie on non-metals, the gap in r²SCAN can be far narrower than a hybrid functional's.", "r²SCAN can choose the wrong magnetic order, or give one to a crystal that really has none."], "caution": "The crystal's structure or ground state is in some doubt; see the notes after the results.", "values": {"sites": {"Sn": {"isomer_shift_mm_per_s": -0.25, "quadrupole_splitting_mm_per_s": -0.55, "Vzz_1e21_V_per_m2": 6.24, "asymmetry": 0.64, "Vzz_axis": "at 70° to its shortest bond (to F)", "contact_hyperfine_field_T": null}}}, "structure": {"cell": {"a": 5.127, "b": 8.109, "c": 6.147, "beta": 96.09}, "sites": [["Cs", "2i", 0, 0.2595, 0], ["K", "1g", 0.5, 0, 0.5], ["Sn", "1h", 0.5, 0.5, 0.5], ["F", "2m", -0.009, 0, 0.3403], ["F", "2n", 0.1505, 0.5, 0.3354], ["F", "4o", 0.4154, 0.3198, 0.7016]], "relaxed_in": "r²SCAN", "starting_structure": "a calculated one from the Alexandria database"}, "ground_state": {"method": "r²SCAN", "program": "dft", "energy_above_hull_meV_per_atom": 74, "magnetic_order": "ferromagnetic", "kind_of_order_is_decided_in_this_method": false}, "notes_on_the_results": {"notes": ["At Sn the calculation gives a contact hyperfine field of zero.", "By Löwdin's projections, Sn's valence shell holds 0.72 s and 1.22 p electrons, of which the p orbital along the axis of Vzz holds 0.39 electrons, and the two across it 0.41 each on average. These counts move charge from anions to cations, so they compare only between sites with like neighbours, and to about 0.03 electron. In our tests an imbalance of under 0.2 electron followed the gradient poorly. In a few test crystals an s electron was worth about +3.6 mm/s of shift, and a p electron −0.4.", "The remaining notes are on the crystal's structure and ground state.", "The magnetic order is undecided, since the lowest states are too close to rank with confidence.", "The gap depends on the order: in r²SCAN and on the same k-points, another state, with opposed spins and no net moment, has a gap that is 0.06 eV wider."]}, "run_times": {"this_property": ["r²SCAN single point with electric field gradients (12 atoms, 180 k-points, spin-polarised): 34 s on 16 vCPUs (Intel Xeon).", "r²SCAN single point (12 atoms, 180 k-points, spin-polarised): 43 s on 16 vCPUs (Intel Xeon).", "Together these used 21 vCPU-minutes."]}}